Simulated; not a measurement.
{"formula": "Au2InAl", "space_group": "R-3m", "property": "optical response and colour of a metal", "method": {"name": "r²SCAN", "program": "dft", "known_error": "In our tests on 21 metals, its reflectance near 633 nm missed the measured one by 4 percentage points in the median, but by 19 to 28 in copper, TiN and AuAl₂, and in an earlier test by 38 in VN."}, "notes": ["The spectrum is that of independent particles, without local fields or spin–orbit coupling. The free electrons' damping isn't calculated, but taken as 0.1 eV. The transitions between bands are smeared by 0.1 eV, and their lifetimes, which would smooth peaks and dips, are left out.", "A reflectance is a flat surface's at normal incidence, and the colour is that of its mirror reflection in daylight. They and ε are means over polarisations. The film is free-standing and has that mean ε, and the sunlight is AM1.5G. The sphere is far smaller than the wavelength, and a value for a range is a mean over photon energy.", "r²SCAN puts the filled d bands of Au too high, so any transitions from them begin too low, in a true metal by some tenths of an eV.", "The lowest plasmon is taken as the first energy at which ε₁ rises through zero with an ε₂ under 2, or under 5 if that zero is sharp. The strongest peak of energy loss can lie far higher. Over 8 eV ε₁ often grazes zero, so the plasmon can be many eV wide, and another zero could have counted. Its energy hasn't been tested against measurement."], "values": {"unscreened_plasma_energy_of_free_electrons_eV": 7.84, "least_unscreened_plasma_energy_over_polarisations_eV": 7.53, "polarisation_of_plasmon_and_onset": "along c", "lowest_plasmon_eV": 12.48, "interband_onset_eV": null, "reflectance_percent": {"450 nm": 77, "550 nm": 81, "633 nm": 80, "650 nm": 80}, "permittivity_at_633_nm": {"ε1": -26, "ε2": 22}, "interband_ε2": {"0.5 eV": 108, "0.75 eV": 60, "1 eV": 38, "1.25 eV": 29, "1.5 eV": 31, "2 eV": 20, "3 eV": 7.3, "5 eV": 4.7}, "plasmonic_quality_−ε1/ε2_at_633_nm": 1.2, "colour_CIELAB": {"L*": 92, "a*": -1, "b*": 3, "C*": 3}, "sunlight_absorbed_by_an_opaque_piece_percent": 19, "daylight_through_a_10_nm_film_percent": 19, "width_of_hyperbolic_range_eV": 0.0, "absorption_of_a_small_sphere_in_water_um2_per_um3": {"400 to 700 nm": 11, "700 to 1350 nm": 2.2}, "mean_interband_ε2_from_800_to_2500_nm": 48}, "structure": {"cell": {"a": 3.331, "c": 24.086}, "sites": [["Au", "6c", 0, 0, 0.2409], ["In", "3a", 0, 0, 0], ["Al", "3b", 0, 0, 0.5]], "relaxed_in": "r²SCAN", "starting_structure": "a calculated one from the Alexandria database"}, "ground_state": {"method": "r²SCAN", "program": "dft", "energy_above_hull_meV_per_atom": 111, "magnetic_order": "none"}, "notes_on_the_results": {"notes": ["The free electrons' plasma energy is 7.84 eV (7.5 across c and 8.4 along c). The plasmon is given for light polarised along c, where the crystal conducts best. With the transitions between bands, the lowest plasmon lies at 12.48 eV, where that polarisation's ε₁ rises through zero and ε₂, with the free electrons' part, is 1.2.", "For light polarised along c, the ε₂ of the transitions between bands is already over 1 at 0.3 eV, the lowest energy that is looked at, so no onset is given. A clear window, in which it stays under 1 just above the plasmon, is looked for only where the plasmon lies under 5 eV.", "At 633 nm, depending on the polarisation, it reflects 79% across c and 83% along c, a contrast of 4 points.", "The absorption of a small sphere of it in water has no strong, clear peak between 0.5 and 5 eV, but rises to 112 μm² per μm³ by 5 eV. The sphere's plasmon needs ε₁ near −3.5 and a small ε₂.", "The remaining notes are on the crystal's structure and ground state.", "Another structure of this formula, one from Alexandria in space group P2_1/m, lies 74 meV per atom below the crystal."]}, "run_times": {"this_property": ["r²SCAN single point with independent-particle optics (4 atoms, 1,024 k-points, 51 bands, k·p interpolation between the k-points): 40 s on 4 vCPUs (Intel Xeon)."]}}